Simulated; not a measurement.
{"formula": "Ba3Au2As4", "space_group": "C2/m", "property": "relaxed structure and formation energy", "method": {"name": "r²SCAN+rVV10", "program": "dft"}, "notes": ["The values with spin–orbit coupling rest on a further run, with no atom moved. All the others leave it out.", "The hull is built from a list of measured and predicted phases of these elements, in the same method. Most of those were relaxed by a learned potential and then loosely by DFT, which in a few left the potential's cell as it was.", "In our tests the cohesive energies of 22 transition metals missed by 0.4 eV per atom on average, and a compound carries its elements' errors in proportion.", "The states at the Fermi level are averaged over about 0.1 eV.", "A label such as Ba1 counts that element's sites, in the structure's order.", "The formation energy is relative to bcc Ba, fcc Au and grey As.", "Our list of phases has no other structure of this formula, so none was compared."], "structure": {"cell": {"a": 12.209, "b": 4.489, "c": 9.324, "beta": 102.04}, "sites": [["Ba", "2a", 0, 0, 0], ["Ba", "4i", 0.3551, 0, 0.3447], ["Au", "4i", 0.3675, 0, 0.7301], ["As", "4i", 0.0802, 0, 0.3645], ["As", "4i", 0.2888, 0, 0.9672]], "relaxed_in": "r²SCAN+rVV10", "before_relaxation": {"source": "a calculated one from the Alexandria database", "space_group": "C2/m", "cell": {"a": 12.391, "b": 4.55, "c": 9.47, "beta": 101.53}, "sites": [["Ba", "2a", 0, 0, 0], ["Ba", "4i", 0.3528, 0, 0.3448], ["Au", "4i", 0.3687, 0, 0.7302], ["As", "4i", 0.0778, 0, 0.3643], ["As", "4i", 0.2893, 0, 0.9681]]}}, "values": {"formation_energy_eV_per_atom": -1.004, "energy_above_hull_meV_per_atom": 47, "cohesive_energy_eV_per_atom": 3.95, "band_gap_eV": 0.0, "states_at_fermi_level_per_eV_per_atom": 0.09, "unenhanced_sommerfeld_coefficient_mJ_per_K2_per_mol_of_atoms": 0.21, "density_g_per_cm3": 7.35, "volume_Å3_per_atom": 27.76, "magnetic_order": "none", "formation_energy_with_spin_orbit_eV_per_atom": -1.007, "band_gap_with_spin_orbit_eV": 0.0, "states_at_fermi_level_with_spin_orbit_per_eV_per_atom": 0.09, "dimensions_of_bonding": 3, "is_polar": false, "nearest_neighbours_Å": {"Au–As": 2.54, "As–As": 2.56, "Ba–As": 3.33}, "neighbours": {"Ba1": "8 As (2 at 3.33, 4 at 3.38 and 2 at 3.60 Å) and 4 Au at 3.51 Å", "Ba2": "8 As at 3.40 to 3.80 Å and 4 Au (2 at 3.48, 1 at 3.57 and 1 at 3.60 Å)", "Au": "3 As (2 at 2.54 and 1 at 2.59 Å) [AuAs₃ trigonal plane]", "As1": "2 Au at 2.54 Å (124° apart) and 6 Ba at 3.33 to 3.52 Å", "As2": "2 As at 2.56 Å, 1 Au at 2.59 Å and 6 Ba at 3.38 to 3.80 Å"}, "lowest_mixture_of_other_formulas": [{"formula": "BaAuAs", "space_group": "P6_3/mmc", "share_of_atoms": 0.667, "formation_energy_eV_per_atom": -1.08, "structure_is_from": "the Materials Project"}, {"formula": "BaAs2", "space_group": "Pc", "share_of_atoms": 0.333, "formation_energy_eV_per_atom": -0.992, "structure_is_from": "the Materials Project"}], "energy_above_that_mixture_meV_per_atom": 47}, "notes_on_the_results": {"notes": ["DFT reaches this structure both by itself and after a learned potential has taken the relaxation's first steps. No distortion of lower symmetry was looked for, except any that an order of spins or orbitals brings, so the crystal may be unstable against one.", "Through its 8 As, Ba1 shares faces with 6 Ba, edges with 6 Ba and 4 Au, and corners with 8 Ba and 2 Au. Through its 8 As, Ba2 shares faces with 6 Ba, edges with 6 Ba and 4 Au, and corners with 8 Ba and 5 Au. Through its 3 As, Au shares edges with 6 Ba, and corners with 6 Ba and 2 Au (Au–As–Au 124°).", "No moments survive from a start with parallel spins.", "It has no gap, as the valence and conduction bands overlap, by at least 0.44 eV.", "With spin–orbit coupling it has no gap, as the valence and conduction bands overlap by at least 0.41 eV. Without it there is none, as they overlap by at least 0.44 eV. The two overlaps come from different k-points, so a change in them needn't all be the coupling's."], "on_the_method": {"known_error": "On compounds with a large volume per atom in our tests, it missed measured formation enthalpies by 0.06 eV per atom and volumes by 1.7% on average. Its competing phases and elements may have used any of our builds. Put on one zero, their energies agreed within 0.13 meV per atom in nine of ten, but about one magnetic run in fifty ended in another state."}}, "run_times": {"relaxation_and_ground_state": ["The learned potential PET-MAD, first guess at the structure, which DFT may not use (9 atoms): 10 s on 4 vCPUs (AMD EPYC).", "r²SCAN+rVV10 single point, 3 runs (9 atoms): from 15 s (162 k-points, light settings) to 23 s (50 k-points, spin-polarised) on 4 vCPUs (AMD EPYC), summing to 61 s.", "r²SCAN+rVV10 single point, 2 runs (9 atoms): 7 s (162 k-points, spin-polarised, light settings) and 13 s (384 k-points) on 16 vCPUs (AMD EPYC).", "r²SCAN+rVV10 relaxation, 3 runs (9 atoms, 6 steps): from 11 s (60 k-points) to 28 s (384 k-points) on 16 vCPUs (AMD EPYC), summing to 57 s.", "r²SCAN+rVV10 single point with band energies, 3 runs (9 atoms, 200 k-points): from 9 s (bands at 20 k-points) to 15 s (bands at 252 k-points) on 16 vCPUs (AMD EPYC), summing to 36 s.", "r²SCAN+rVV10 single point with density of states (9 atoms, 100 k-points, 800-point k-mesh for the density of states): 17 s on 16 vCPUs (AMD EPYC).", "r²SCAN+rVV10+SOC single point with density of states (9 atoms, 100 k-points, 800-point k-mesh for the density of states): 1.9 min on 16 vCPUs (AMD EPYC).", "r²SCAN+rVV10+SOC single point with band energies (9 atoms, 100 k-points, bands at 12 k-points): 15 s on 16 vCPUs (AMD EPYC).", "Together these used 73 vCPU-minutes."]}}